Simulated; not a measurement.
{"formula": "CdBiSb", "space_group": "P3m1", "property": "optical response and colour of a metal", "method": {"name": "r²SCAN+rVV10", "program": "dft", "known_error": "In our tests on 21 metals, its reflectance near 633 nm missed the measured one by 4 percentage points in the median, but by 19 to 28 in copper, TiN and AuAl₂, and in an earlier test by 38 in VN."}, "notes": ["The spectrum is that of independent particles, without local fields or spin–orbit coupling. The free electrons' damping isn't calculated, but taken as 0.1 eV. The transitions between bands are smeared by 0.1 eV, and their lifetimes, which would smooth peaks and dips, are left out.", "A reflectance is a flat surface's at normal incidence, and the colour is that of its mirror reflection in daylight. They and ε are means over polarisations. The film is free-standing and has that mean ε, and the sunlight is AM1.5G. The sphere is far smaller than the wavelength, and a value for a range is a mean over photon energy. The dip is the lowest clear local minimum from 390 to 750 nm, and its place is only rough.", "The lowest plasmon is taken as the first energy at which ε₁ rises through zero with an ε₂ under 2, or under 5 if that zero is sharp. The strongest peak of energy loss can lie far higher. Over 8 eV ε₁ often grazes zero, so the plasmon can be many eV wide, and another zero could have counted. Its energy hasn't been tested against measurement."], "structure": {"cell": {"a": 4.304, "c": 5.445}, "sites": [["Cd", "1a", 0, 0, 0], ["Bi", "1b", "1/3", "2/3", 0.3543], ["Sb", "1c", "2/3", "1/3", 0.6916]], "relaxed_in": "r²SCAN+rVV10", "starting_structure": "a calculated one from the Alexandria database"}, "values": {"unscreened_plasma_energy_of_free_electrons_eV": 6.1, "least_unscreened_plasma_energy_over_polarisations_eV": 5.96, "polarisation_of_plasmon_and_onset": "none, as they are those of the mean ε", "lowest_plasmon_eV": 12.63, "interband_onset_eV": null, "reflectance_percent": {"450 nm": 80, "550 nm": 78, "633 nm": 75, "650 nm": 76}, "permittivity_at_633_nm": {"ε1": -21, "ε2": 24}, "dip_in_reflectance": {"wavelength_nm": 630, "reflectance_percent": 75}, "interband_ε2": {"0.5 eV": 109, "0.75 eV": 120, "1 eV": 85, "1.25 eV": 49, "1.5 eV": 36, "2 eV": 24, "3 eV": 7.5, "5 eV": 2.1}, "plasmonic_quality_−ε1/ε2_at_633_nm": 0.89, "colour_CIELAB": {"L*": 91, "a*": -1, "b*": -2, "C*": 2}, "sunlight_absorbed_by_an_opaque_piece_percent": 20, "daylight_through_a_10_nm_film_percent": 15, "width_of_hyperbolic_range_eV": 0.0, "absorption_of_a_small_sphere_in_water_um2_per_um3": {"400 to 700 nm": 8.3, "700 to 1350 nm": 1.9}, "mean_interband_ε2_from_800_to_2500_nm": 80}, "ground_state": {"method": "r²SCAN+rVV10", "program": "dft", "energy_above_hull_meV_per_atom": 123, "magnetic_order": "none"}, "notes_on_the_results": {"notes": ["The free electrons' plasma energy is 6.10 eV (6.0 across c and 6.4 along c). With the transitions between bands, the lowest plasmon lies at 12.63 eV, where the mean ε₁ rises through zero and ε₂, with the free electrons' part, is 0.61.", "Up to 8 eV, the mean ε₂ of the transitions between bands has local peaks of 130 at 0.8 eV and 4.1 at 5.7 eV. It is already over 1 at 0.3 eV, the lowest energy that is looked at, so no onset is given. A clear window, in which it stays under 1 just above the plasmon, is looked for only where the plasmon lies under 5 eV.", "Between 0.5 and 5 eV, a small sphere of it in water absorbs with its most prominent peak at 4.82 eV, where its cross-section for each volume is 245 μm² per μm³ and ε is −3.1 + 1.9i for the polarisation that absorbs most. The sphere's plasmon needs ε₁ near −3.5 and a small ε₂."]}, "run_times": {"this_property": ["r²SCAN+rVV10 single point with independent-particle optics (3 atoms, 800 k-points, 51 bands, k·p interpolation between the k-points): 64 s on 4 vCPUs (AMD EPYC)."]}}